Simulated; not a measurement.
{"subject": "Segregation of Ru in place of Si to the (114)[1-10] symmetric tilt boundary of MoSi2 (C11b)", "series": ["Guests in place of Si at the (114)[1-10] symmetric tilt boundary of MoSi2 (C11b), in which the guest changes", "Ru in place of Si at the grain boundaries of MoSi2 (C11b), in which the boundary changes"], "method": "Plane-wave PAW r²SCAN in our DFT code, at a cutoff of 450 eV, with no spin–orbit coupling, zero-point energy or entropy. The periodic cell has 144 sites and one guest for every 0.81 nm² of the boundary, 9.1 Å from its images. Its size is fixed, and its second boundary, whose atoms are held, is 12.0 Å away. The learned potential PET-MAD proposed forms at the boundary from 63 starts. r²SCAN relaxed 5 of those forms, mostly the likeliest to be lowest. The perfect crystal, in a cell of 81 sites, was searched likewise. Throughout, the perfect crystal included, the guest replaces one Si atom. It may prefer another sort of site, which isn't compared here. A guest beside a vacancy wasn't tried, and a large one may lie lower there. Relaxations ran to 0.015 eV/Å, looser than the program's default, on 4 k-points with a Gaussian smearing of 0.25 eV. Each energy is a single point on 29 k-points, at a smearing of 0.15 eV, with a search for lower electronic states, extrapolated to no smearing. In those the program solves a few k-points and interpolates to the rest, which isn't its default, and the search's trials take a coarser mesh. The other cells' meshes are about as dense. The other methods are such single points on r²SCAN's lowest structures, scaled to their own volume of MoSi2: PBEsol (360 eV, lengths × 0.9978) and RPBE (360 eV, lengths × 1.0101). Neighbours are an element's atoms up to 1.25 times as far as its nearest. A Bader charge is left out where the program warned that the basins are ill-defined. A segregation energy is a form's energy less that of the guest's lowest form in the perfect crystal, so a negative one means that the boundary binds it. The perfect crystal's lowest form was also relaxed in r²SCAN in a cell of 432 sites. That changes its lowest energy by -0.01 eV in r²SCAN, +0.01 eV in PBEsol and +0.00 eV in RPBE, and the segregation energies count from there. Whether the guest would dissolve or precipitate isn't tested.", "known_errors": "In our tests on 6 cases in conducting compounds, twice the area moved the lowest segregation energy by 0.03 eV on average (3% of the mean size, and at most 0.05 eV), and the change in the work of separation by 0.02 eV on average (2% of the mean size, and at most 0.03 eV). Harder searches on other potentials found a form over 0.05 eV lower, in the bulk or at the boundary, in 1 of 20 random cases, and on the faces in 1 of 20. The wider cells were of NiAl, RuAl and TiN, the searches were in those, ZrN and TaN, and neither had a silicide or an antisite. In MoSi2 and WSi2 a defect's energy can converge slowly with the cell's size. So a weak binding's sign may differ at a lower coverage. ", "lab_check": "Too few measurements could be compared to pass or fail our segregation energies in conducting compounds. Against the only one, a loosely measured free energy in NiAl, r²SCAN bound the guest too strongly, by 438% of the measured size.", "clean_boundary": {"method": "r²SCAN", "crystal": "C11b", "disorientation_deg": 81.73, "energy_J_m2": 1.927, "excess_volume_A": 0.18, "work_of_separation_J_m2": 3.55, "roomiest_hole_radius_A": 2.0, "roomiest_hole_radius_in_the_bulk_A": 1.73, "repeat_in_coincidence_cells": 1, "found_by": "A search of 1,201 trials on interatomic potentials, ranked by the learned PET-MAD, varied the grains' slide, the boundary's number of atoms and its repeat, at the crystal's composition. r²SCAN relaxed the lowest candidates, and this is the lowest of those that ended soundly, or the simplest that ties with it."}, "doubts": ["Some of these results are doubtful; see the notes after them."], "in_the_perfect_crystal": [{"form": "in place of Si", "r²SCAN": {"site_without_the_guest": {"neighbours": "9 Si at a mean 2.88 Å and 5 Mo at a mean 2.60 Å", "Voronoi_volume_A3": 13.4}, "guest_to_neighbours_A": {"Mo": [2.49, 2.73, 2.73, 2.73, 2.73], "Si": [2.53, 2.53, 2.53, 2.53, 2.71]}, "guest_Voronoi_volume_A3": 13.4, "largest_move_of_the_host_A": 0.06, "guest_Bader_charge_e": -0.48, "guest_Hirshfeld_moment_muB": 0.0}, "PBEsol": {"guest_Hirshfeld_moment_muB": 0.0}, "RPBE": {"guest_Hirshfeld_moment_muB": 0.0}}], "at_the_boundary": [{"form": "in place of Si, 0.2 Å from the plane", "such_places_per_nm2": 3.69, "r²SCAN": {"site_without_the_guest": {"neighbours": "5 Si at a mean 2.47 Å and 3 Mo at a mean 2.55 Å", "Voronoi_volume_A3": 13.2}, "guest_off_that_site_A": 0.36, "guest_to_neighbours_A": {"Si": [2.22, 2.36, 2.38, 2.43, 2.44], "Mo": [2.67, 2.74, 2.78, 3.22, 3.31]}, "guest_Voronoi_volume_A3": 13.0, "largest_move_of_the_host_A": 0.27, "guest_Bader_charge_e": -1.37, "guest_Hirshfeld_moment_muB": 0.0, "segregation_energy_eV": -4.06}, "PBEsol": {"guest_Hirshfeld_moment_muB": 0.0}, "RPBE": {"guest_Hirshfeld_moment_muB": 0.0}}, {"form": "in place of Si, 0.5 Å from the plane (the roomiest site)", "such_places_per_nm2": 3.69, "r²SCAN": {"site_without_the_guest": {"neighbours": "3 Si at a mean 2.56 Å and 5 Mo at a mean 2.65 Å", "Voronoi_volume_A3": 14.9}, "guest_off_that_site_A": 1.23, "guest_to_neighbours_A": {"Si": [2.33, 2.39, 2.47, 2.49, 2.65, 2.66], "Mo": [2.67, 2.78, 2.92, 3.11, 3.2]}, "guest_Voronoi_volume_A3": 14.5, "largest_move_of_the_host_A": 0.38, "guest_Hirshfeld_moment_muB": 0.0, "segregation_energy_eV": -3.25}}, {"form": "off its site, 0.4 Å from the plane, with one Si site left empty 2.0 Å away", "such_places_per_nm2": 3.69, "r²SCAN": {"site_without_the_guest": {"neighbours": "6 Si at a mean 2.61 Å and 4 Mo at a mean 2.60 Å", "Voronoi_volume_A3": 13.4}, "guest_off_that_site_A": 2.01, "guest_to_neighbours_A": {"Si": [2.16, 2.27, 2.37, 2.39, 2.46, 2.46], "Mo": [2.69, 2.82, 3.01, 3.23, 3.31]}, "guest_Voronoi_volume_A3": 12.6, "largest_move_of_the_host_A": 1.23, "guest_Hirshfeld_moment_muB": 0.0, "segregation_energy_eV": -2.87}}, {"form": "in place of Si, 0.7 Å from the plane", "such_places_per_nm2": 3.69, "r²SCAN": {"site_without_the_guest": {"neighbours": "6 Si at a mean 2.61 Å and 4 Mo at a mean 2.59 Å", "Voronoi_volume_A3": 13.4}, "guest_off_that_site_A": 0.34, "guest_to_neighbours_A": {"Si": [2.26, 2.33, 2.45, 2.67, 2.71], "Mo": [2.63, 2.71, 2.78, 2.85]}, "guest_Voronoi_volume_A3": 14.0, "largest_move_of_the_host_A": 0.35, "guest_Bader_charge_e": -1.0, "guest_Hirshfeld_moment_muB": 0.0, "segregation_energy_eV": -2.84}}, {"form": "in place of Si, 1.7 Å from the plane (the tightest site)", "such_places_per_nm2": 3.69, "r²SCAN": {"site_without_the_guest": {"neighbours": "5 Si at a mean 2.57 Å and 5 Mo at a mean 2.61 Å", "Voronoi_volume_A3": 13.1}, "guest_to_neighbours_A": {"Si": [2.27, 2.41, 2.6, 2.61, 2.66], "Mo": [2.59, 2.63, 2.72, 2.72, 2.81]}, "guest_Voronoi_volume_A3": 13.3, "largest_move_of_the_host_A": 0.16, "guest_Bader_charge_e": -0.84, "guest_Hirshfeld_moment_muB": 0.0, "segregation_energy_eV": -1.55}}], "lowest_form": {"segregation_energy_eV": {"r²SCAN": -4.06, "PBEsol": -3.85, "RPBE": -3.69}, "agreement": "The methods agree on the sign. In r²SCAN, PBEsol and RPBE the boundary binds the guest. They span 0.37 eV, or 9% of the largest.", "second_code": "On the same structures and the relaxations' k-points, VASP's r²SCAN differs from our DFT code's by +0.000 eV, or 0.0% of the value."}, "cohesion": {"method": "The cell is parted at the weakest cut that was found for the clean boundary (others may be as weak) by 13 Å of vacuum, with a dipole correction, and relaxed. The change in the work of separation is the guest's energy on the faces less that in its lowest form at the boundary (Rice and Wang's measure), so a positive one strengthens it and a negative one embrittles it. This is ideal brittle parting, with no plasticity, and it matters only as far as the guest gathers there. r²SCAN relaxed 4 of the potential's forms on the faces.", "lab_check": "Too few measurements could be compared to pass or fail our changes to cohesion in conducting compounds. r²SCAN had the right sign for 0 of 2 guests that mechanical tests find to strengthen NiAl's boundaries, or for 2 of 2 with the guest left where the cut finds it. No other compound was checked.", "doubts": ["Some of these results are doubtful; see the notes after them."], "with_the_guest_in_its_lowest_form_on_or_just_under_either_face": {"form": "in place of Si, 0.4 Å beneath the outermost plane of a face that ends in Mo and Si, though open to the vacuum", "r²SCAN": {"site_without_the_guest": {"neighbours": "4 Si at a mean 2.63 Å and 4 Mo at a mean 2.59 Å"}, "guest_off_that_site_A": 0.43, "guest_to_neighbours_A": {"Si": [2.34, 2.4, 2.62], "Mo": [2.5, 2.73, 2.92, 2.96]}, "largest_move_of_the_host_A": 0.28, "guest_Bader_charge_e": -0.68, "guest_Hirshfeld_moment_muB": 0.08, "change_in_work_function_eV": 0.34, "segregation_energy_eV": -2.72}, "PBEsol": {"guest_Hirshfeld_moment_muB": 0.0}, "RPBE": {"guest_Hirshfeld_moment_muB": 0.0}, "change_in_work_of_separation_eV_per_guest": {"r²SCAN": 1.34, "PBEsol": 1.29, "RPBE": 1.22}, "at_this_coverage": {"r²SCAN": {"J_m2": 0.26, "percent_of_the_clean_work": 7.4}}, "agreement": "The methods agree on the sign. In r²SCAN, PBEsol and RPBE it raises the work of separation of the boundary. They span 0.12 eV, or 9% of the largest."}, "with_the_guest_left_where_that_cut_finds_it": {"form": "in place of Si, 0.3 Å beneath the outermost plane of a face that ends in Mo and Si, though open to the vacuum", "r²SCAN": {"site_without_the_guest": {"neighbours": "4 Si at a mean 2.62 Å and 2 Mo at a mean 2.50 Å"}, "guest_off_that_site_A": 0.7, "guest_to_neighbours_A": {"Si": [2.22, 2.29, 2.32], "Mo": [2.5, 2.73]}, "largest_move_of_the_host_A": 0.38, "guest_Bader_charge_e": -1.38, "guest_Hirshfeld_moment_muB": 0.08, "change_in_work_function_eV": 0.19, "segregation_energy_eV": -2.15}, "PBEsol": {"guest_Hirshfeld_moment_muB": 0.0}, "RPBE": {"guest_Hirshfeld_moment_muB": 0.0}, "change_in_work_of_separation_eV_per_guest": {"r²SCAN": 1.91, "PBEsol": 1.96, "RPBE": 1.79}, "at_this_coverage": {"r²SCAN": {"J_m2": 0.38, "percent_of_the_clean_work": 10.6}}, "agreement": "The methods agree on the sign. In r²SCAN, PBEsol and RPBE it raises the work of this parting, which isn't the easiest. They span 0.17 eV, or 9% of the largest."}, "notes_on_the_results": {"doubts": ["In r²SCAN, on the faces, the cell without the guest is magnetic, which may be an artefact.", "So its faces are metastable, and the value of a guest that disturbs them is unsure by up to about 0.4 eV."]}}, "structure": {"about": "The lowest form at the boundary, relaxed in r²SCAN, in Å, from the guest outwards. The boundary is normal to z.", "cell": [[6.792, -5.982, 0.0], [6.792, 5.982, 0.0], [0.0, 0.0, 24.034]], "atoms": "Ru 0.00 0.00 0.00; Si -1.67 1.44 0.30; Si 0.95 -0.60 2.07; Si -1.30 -1.62 -1.16; Si 1.20 -0.62 -2.02; Si -1.51 -1.51 1.18; Mo 1.12 -2.43 -0.02; Mo 1.16 1.95 -1.54; Mo 0.82 2.10 1.63; Si 2.76 1.22 0.48; Mo -1.09 0.18 -3.03; Mo -1.42 0.31 2.98; Si 3.14 -1.46 1.17; Si -1.09 2.72 -2.47; Si 3.28 -1.59 -1.21; Si -3.32 -0.65 -2.15; Mo -1.32 3.83 0.03; Si -1.45 2.87 2.52; Si 0.82 -3.14 2.52; Mo -3.32 1.97 -1.59; Si -3.66 -0.54 2.08; Si 0.84 1.17 4.01; Mo -3.63 -2.25 0.04; Si 1.20 -3.27 -2.48; Si 1.20 1.06 -3.97; Si -4.31 0.17 -0.22; Mo 3.10 0.29 3.06; Si -1.06 -2.38 -3.55; Mo -1.02 -4.03 -1.57; Si -1.43 -2.27 3.58; Mo -3.72 2.01 1.58; Mo -1.47 -3.96 1.63; Mo 3.45 0.20 -3.07; Si 0.98 4.38 -1.19; Si 4.73 0.24 -0.16; Si 0.84 4.54 1.20; Mo 0.83 -1.40 4.51; Si 0.62 -4.77 0.56; Mo 1.19 -1.51 -4.49; Si 3.07 2.85 2.55; Si 3.44 2.69 -2.44; Si 1.20 3.59 -3.55; Si 0.84 3.72 3.59; Si 3.10 -2.28 3.58; Si -3.33 1.07 -4.00; Si -1.07 1.91 -5.00; Si 3.46 -2.37 -3.57; Si -3.67 1.15 4.02; Si -1.06 -0.65 -5.46; Si -1.43 2.03 5.03; Si -1.42 -0.54 5.48; Mo -3.33 -1.52 -4.51; Si 5.39 -0.53 2.10; Mo -3.69 -1.39 4.53; Si 5.75 -0.61 -2.13; Si 3.10 2.03 5.04; Si 3.09 -0.54 5.51; Si 3.46 1.92 -5.00; Mo -5.61 0.18 -3.08; Si -1.07 -4.91 -4.01; Mo -1.07 4.47 -4.51; Si 0.83 -3.95 5.04; Si 3.46 -0.64 -5.47; Si 1.20 -4.06 -5.01; Si 0.82 0.30 6.53; Mo -1.44 4.58 4.53; Si 1.20 0.20 -6.49; Mo -5.96 0.31 3.07; Mo 1.20 2.76 -6.00; Mo 0.82 2.87 6.01; Si 5.37 1.16 4.04; Mo -1.06 -3.22 -6.01; Mo -1.44 -3.11 6.01; Si -3.32 0.19 -6.50; Mo -3.32 2.76 -6.01; Si 0.82 -2.27 7.01; Mo 3.09 -3.11 6.00; Si 1.21 -2.37 -6.96; Si -3.70 0.30 6.54; Mo -1.05 1.05 -7.48; Mo -1.44 1.17 7.49; Si -5.59 -0.65 -5.47; Si -1.06 3.61 -6.97; Si -1.44 3.72 7.01; Si -3.32 -2.38 -6.97; Si -5.96 -0.55 5.51; Si -1.06 -1.51 -7.98; Mo 3.08 1.17 7.50; Si -3.71 -2.26 7.01; Si -1.44 -1.41 8.00; Mo 3.47 1.05 -7.48; Si 5.35 0.30 6.54; Si 5.73 0.20 -6.50; Si 3.08 -1.42 8.01; Si 1.21 1.92 -8.42; Si 0.81 2.03 8.45; Si 3.47 -1.51 -7.98; Mo 0.82 -4.81 7.50; Mo 0.83 -0.53 8.94; Mo 1.21 -0.66 -8.96; Si 1.21 4.47 -7.98; Si 0.82 4.56 8.01; Si -3.32 1.92 -8.42; Mo -5.58 1.05 -7.49; Si -1.05 -4.06 -8.42; Si -1.45 -3.95 8.45; Si -3.71 2.03 8.45; Mo -3.32 -0.66 -8.96; Mo -3.70 -0.53 8.95; Si -1.04 2.77 -9.47; Si -1.08 0.18 -9.92; Si -1.49 0.28 9.87; Si 0.81 -3.04 9.56; Si 1.22 -3.21 -9.47; Si -1.46 2.94 9.56; Si 3.04 0.28 9.87; Mo 5.35 -0.53 8.95; Si 3.49 2.77 -9.47; Si 3.07 2.94 9.56; Si 3.45 0.18 -9.92; Mo 5.74 -0.66 -8.96; Mo -1.01 -2.38 -10.42; Mo -1.48 -2.30 10.45; Si 1.02 1.26 10.83; Si 1.21 1.09 -10.83; Mo 1.25 3.60 -10.42; Mo 0.78 3.68 10.45; Mo 3.05 -2.30 10.45; Mo 3.52 -2.38 -10.42; Si -3.32 1.09 -10.83; Si -5.61 0.18 -9.92; Si -3.51 1.26 10.83; Si -6.01 0.28 9.87; Si 1.41 -1.64 -11.50; Si -0.44 -0.53 11.80; Si -1.24 -4.73 10.83; Si -1.06 -4.89 -10.83; Si -3.12 -1.64 -11.50; Mo -1.19 1.87 -11.99; Si -0.86 4.34 -11.50; Si 4.09 -0.53 11.80; Mo 3.34 1.87 -11.99; Mo 1.07 -4.11 -11.99; Si -4.97 -0.53 11.80"}, "notes_on_the_results": {"doubts": ["In the perfect crystal's larger cell, r²SCAN's final single point has forces of up to 0.28 eV/Å, so that form may lie somewhat lower."]}, "run_times": ["relaxations with the learned potential PET-MAD, which propose the guest's sites, 3 runs (81 to 144 atoms): 53 to 295 s each on 16 vCPUs (AMD EPYC).", "r²SCAN relaxation in our DFT code, 16 runs (81 to 144 atoms): 65 to 2,056 s each on 8 vCPUs (AMD EPYC, AMD EPYC 9755, Intel Xeon).", "r²SCAN single point, with a search for lower electronic states, in our DFT code, 4 runs (81 atoms): 231 to 459 s each on 8 vCPUs (AMD EPYC).", "PBEsol stresses of the perfect crystal, for its lattice, in our DFT code (3 atoms): 20 s on 16 vCPUs (AMD EPYC).", "PBEsol single point, with a search for lower electronic states, in our DFT code, 4 runs (81 atoms): 105 to 170 s each on 8 vCPUs (AMD EPYC).", "RPBE stresses of the perfect crystal, for its lattice, in our DFT code (3 atoms): 19 s on 16 vCPUs (AMD EPYC).", "RPBE single point, with a search for lower electronic states, in our DFT code, 4 runs (81 atoms): 97 to 196 s each on 8 vCPUs (AMD EPYC, Intel Xeon).", "r²SCAN single point, with a search for lower electronic states, in our DFT code, 6 runs (144 to 432 atoms): 26 to 103 s each on one H100.", "r²SCAN single point, with a search for lower electronic states, in our DFT code, 5 runs (144 atoms): 512 to 651 s each on 16 vCPUs (AMD EPYC 9755, Intel Xeon, Intel Xeon 6975P-C).", "PBEsol single point, with a search for lower electronic states, in our DFT code, 2 runs (144 atoms): 193 to 220 s each on 16 vCPUs (Intel Xeon).", "RPBE single point, with a search for lower electronic states, in our DFT code, 2 runs (144 atoms): 196 to 275 s each on 16 vCPUs (AMD EPYC, AMD EPYC 9755).", "r²SCAN relaxation in our DFT code, in which at least one calculation stopped for want of memory, 3 runs: 1,500 to 2,012 s each on 8 vCPUs (AMD EPYC, AMD EPYC 9755).", "r²SCAN relaxation in our DFT code, 4 runs (144 to 432 atoms): 24 to 36 s each on one H100.", "PBEsol single point, with a search for lower electronic states, in our DFT code, 5 runs (144 to 432 atoms): 29 to 35 s each on one H100.", "RPBE single point, with a search for lower electronic states, in our DFT code, 5 runs (144 to 432 atoms): 25 to 65 s each on one H100.", "rev-vdW-DF2 stresses of the perfect crystal, for its lattice, in our DFT code (3 atoms): 36 s on 16 vCPUs (Intel Xeon).", "rev-vdW-DF2 single point, with a search for lower electronic states, in our DFT code, 2 runs (81 atoms): 126 to 135 s each on 8 vCPUs (AMD EPYC).", "rev-vdW-DF2 single point, with a search for lower electronic states, in our DFT code, 2 runs (432 atoms): 25 to 35 s each on one H100."]}